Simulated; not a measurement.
{"material": "Si₀.₂₅Ge₀.₆₅₆₂₅Sn₀.₀₉₃₇₅/Ge on Ge(110)", "family": "junctions of silicon, germanium and tin", "design": {"substrate": "Ge", "face": "110", "first": "Si0.25Ge0.65625Sn0.09375", "second": "Ge"}, "junction": "Si₀.₂₅Ge₀.₆₅₆₂₅Sn₀.₀₉₃₇₅/Ge on Ge(110)", "substrate": "Ge", "face": "110", "method": "VASP. Each layer is strained to the substrate's lattice and relaxed in r²SCAN+rVV10. Its band edges are HSE06's, plus the shift that spin–orbit coupling gives the valence edge in r²SCAN. A superlattice of the two, relaxed in r²SCAN, lines them up. An alloy's conduction edge is the centre of its lowest unfolded valley. Its valence edge comes from the centre of its cell's three top levels, split again by the standard three-band formula, with its parents' calculated splitting under this strain and the cell's own strength of spin–orbit coupling.", "check_against_measurements": {"summary": "Against 19 measured junctions on (001), the barrier for holes missed by 0.10 eV on average, which passed narrowly. Most were measured by only one laboratory each, 17 have pure silicon as one side, and only three differ in tin, by up to 10%. The four barriers for electrons all join silicon to alloys with at most 35% germanium, so those in germanium-rich or tin alloys are unchecked, as are junctions of germanium with its tin alloys, the (110) face and the gaps.", "properties": {"barrier for holes": {"bar": "met", "least_change_taken_as_resolved": "0.2 eV"}, "barrier for electrons": {"bar": "missed, with only four measured junctions against the six needed, though those were 0.05 eV off on average", "least_change_taken_as_resolved": "0.2 eV"}}}, "limits": "The atoms are at rest and the interfaces abrupt. Each layer is taken as coherent and uniform, whether or not it could be grown so. This method's gaps are mostly too small, by up to about 0.3 eV in cubic III–V compounds, 0.5 in cubic II–VI ones and 0.9 in ZnO, so it can close a narrow gap that is really open. Against the centre of the top levels in cells of 256 atoms, in r²SCAN without spin–orbit coupling, an alloy's valence edge was mostly within 0.04 eV, but up to 0.12 too low in alloys of very unlike anions, whose highest, partly localised level lay up to 0.18 above it. The small cell also mixes the valleys, so the conduction edge can lie 0.3 eV above the cell's lowest level, and is then uncertain by about 0.1.", "definition": "A barrier is the step in energy that a carrier meets in passing from the first layer into the second, as the mean of the superlattice's two interfaces. For electrons it is the second layer's conduction edge less the first's, and for holes the first layer's valence edge less the second's.", "barriers_eV": {"HSE06": {"electrons": 0.01, "holes": -0.024}, "HSE06 with spin–orbit coupling": {"electrons": 0.01, "holes": -0.026}}, "alignment_as_calculated": "of type II, with electrons in the first layer and holes in the second, whose edges lie 0.71 eV apart, though its smaller barrier is near enough to zero for the method's error to change the type", "first_layer": {"material": "Si0.25Ge0.65625Sn0.09375", "cell": "one special quasirandom structure of 32 atoms", "unstrained_a_by_Vegards_law_A": 5.678, "mean_strain_in_plane_percent": -0.49, "strain_along_growth_axis_percent": 0.13, "mean_tensile_stress_in_plane_GPa": -0.9, "mean_bond_lengths_A": {"Ge–Ge": 2.451, "Ge–Sn": 2.568, "Si–Ge": 2.409, "Si–Si": 2.385, "Si–Sn": 2.532, "Sn–Sn": 2.693}, "band_gap_eV": {"HSE06": 0.825, "HSE06 with spin–orbit coupling": 0.732}, "HSE06_valleys_above_conduction_edge_eV": {"Δ": [0.1, 0.1, 0.0], "L": [0.14, 0.11, 0.04, 0.03], "X": [0.18, 0.16, 0.09], "Γ": [0.47]}, "splitting_of_top_two_valence_bands_from_its_parents_under_this_strain_eV": 0.042, "small_cells_own_highest_level_above_the_valence_edge_eV": 0.022, "structure_before_relaxing": {"cell_A": [[7.99, 0.0, 0.0], [0.0, 11.3, 0.0], [0.0, 0.0, 8.054]], "symbols": ["Ge", "Ge", "Ge", "Ge", "Sn", "Ge", "Ge", "Ge", "Si", "Si", "Ge", "Sn", "Ge", "Si", "Si", "Sn", "Si", "Ge", "Ge", "Ge", "Ge", "Ge", "Si", "Ge", "Ge", "Si", "Ge", "Ge", "Ge", "Ge", "Si", "Ge"], "positions_A": [[0.0, 0.0, 1.007], [0.0, 1.412, 3.02], [1.998, 2.825, 3.02], [1.998, 4.238, 1.007], [0.0, 0.0, 5.034], [0.0, 1.412, 7.047], [1.998, 2.825, 7.047], [1.998, 4.238, 5.034], [0.0, 5.65, 1.007], [0.0, 7.062, 3.02], [1.998, 8.475, 3.02], [1.998, 9.888, 1.007], [0.0, 5.65, 5.034], [0.0, 7.062, 7.047], [1.998, 8.475, 7.047], [1.998, 9.888, 5.034], [3.995, 0.0, 1.007], [3.995, 1.412, 3.02], [5.993, 2.825, 3.02], [5.993, 4.238, 1.007], [3.995, 0.0, 5.034], [3.995, 1.412, 7.047], [5.993, 2.825, 7.047], [5.993, 4.238, 5.034], [3.995, 5.65, 1.007], [3.995, 7.062, 3.02], [5.993, 8.475, 3.02], [5.993, 9.888, 1.007], [3.995, 5.65, 5.034], [3.995, 7.062, 7.047], [5.993, 8.475, 7.047], [5.993, 9.888, 5.034]]}, "structure_after_relaxing": {"cell_A": [[7.99, 0.0, 0.0], [0.0, 11.3, 0.0], [0.0, 0.0, 8.04]], "symbols": ["Ge", "Ge", "Ge", "Ge", "Sn", "Ge", "Ge", "Ge", "Si", "Si", "Ge", "Sn", "Ge", "Si", "Si", "Sn", "Si", "Ge", "Ge", "Ge", "Ge", "Ge", "Si", "Ge", "Ge", "Si", "Ge", "Ge", "Ge", "Ge", "Si", "Ge"], "positions_A": [[-0.092, 0.072, 0.996], [-0.026, 1.525, 2.926], [2.015, 2.86, 2.989], [1.983, 4.31, 1.006], [-0.083, 0.072, 5.033], [-0.05, 1.562, 7.124], [2.019, 2.871, 7.061], [1.998, 4.257, 5.024], [-0.028, 5.675, 0.996], [-0.039, 6.987, 2.985], [2.003, 8.245, 2.979], [2.018, 9.877, 0.98], [-0.026, 5.676, 5.036], [-0.039, 7.034, 7.069], [1.974, 8.267, 7.064], [2.072, 9.758, 5.044], [4.092, 0.062, 0.994], [4.035, 1.427, 2.985], [5.984, 2.904, 2.992], [6.005, 4.28, 0.977], [4.086, 0.049, 5.037], [4.06, 1.461, 7.067], [5.982, 2.907, 7.058], [5.992, 4.23, 5.053], [4.018, 5.658, 1.024], [4.025, 6.987, 3.001], [5.975, 8.412, 2.992], [5.969, 9.876, 0.98], [4.017, 5.657, 5.012], [4.022, 7.035, 7.056], [5.998, 8.438, 7.057], [5.923, 9.765, 5.05]]}}, "second_layer": {"material": "Ge", "cell": "four atoms", "unstrained_a_by_Vegards_law_A": 5.65, "mean_strain_in_plane_percent": 0.0, "strain_along_growth_axis_percent": -0.0, "mean_tensile_stress_in_plane_GPa": -0.1, "mean_bond_lengths_A": {"Ge–Ge": 2.447}, "band_gap_eV": {"HSE06": 0.812, "HSE06 with spin–orbit coupling": 0.716}, "HSE06_valleys_above_conduction_edge_eV": {"L": [-0.0, -0.0, 0.0, 0.0], "Γ": [0.09], "Δ": [0.24, 0.24, 0.24], "X": [0.44, 0.44, 0.44]}, "r2SCAN_splitting_of_top_two_valence_bands_eV": 0.0, "structure_before_relaxing": {"cell_A": [[3.995, 0.0, 0.0], [0.0, 5.65, 0.0], [0.0, 0.0, 3.995]], "symbols": ["Ge", "Ge", "Ge", "Ge"], "positions_A": [[0.0, 0.0, 0.999], [0.0, 1.412, 2.996], [1.998, 2.825, 2.996], [1.998, 4.238, 0.999]]}, "structure_after_relaxing": {"cell_A": [[3.995, 0.0, 0.0], [0.0, 5.65, 0.0], [0.0, 0.0, 3.995]], "symbols": ["Ge", "Ge", "Ge", "Ge"], "positions_A": [[0.0, 0.0, 0.999], [0.0, 1.412, 2.996], [1.998, 2.825, 2.996], [1.998, 4.238, 0.999]]}}, "superlattice_before_relaxing": {"cell_A": [[7.99, 0.0, 0.0], [0.0, 11.3, 0.0], [0.0, 0.0, 32.061]], "symbols": ["Ge", "Ge", "Ge", "Ge", "Sn", "Ge", "Ge", "Ge", "Si", "Si", "Ge", "Sn", "Ge", "Si", "Si", "Sn", "Si", "Ge", "Ge", "Ge", "Ge", "Ge", "Si", "Ge", "Ge", "Si", "Ge", "Ge", "Ge", "Ge", "Si", "Ge", "Ge", "Ge", "Ge", "Ge", "Sn", "Ge", "Ge", "Ge", "Si", "Si", "Ge", "Sn", "Ge", "Si", "Si", "Sn", "Si", "Ge", "Ge", "Ge", "Ge", "Ge", "Si", "Ge", "Ge", "Si", "Ge", "Ge", "Ge", "Ge", "Si", "Ge", "Ge", "Ge", "Ge", "Ge", "Ge", "Ge", "Ge", "Ge", "Ge", "Ge", "Ge", "Ge", "Ge", "Ge", "Ge", "Ge", "Ge", "Ge", "Ge", "Ge", "Ge", "Ge", "Ge", "Ge", "Ge", "Ge", "Ge", "Ge", "Ge", "Ge", "Ge", "Ge", "Ge", "Ge", "Ge", "Ge", "Ge", "Ge", "Ge", "Ge", "Ge", "Ge", "Ge", "Ge", "Ge", "Ge", "Ge", "Ge", "Ge", "Ge", "Ge", "Ge", "Ge", "Ge", "Ge", "Ge", "Ge", "Ge", "Ge", "Ge", "Ge", "Ge", "Ge", "Ge"], "positions_A": [[7.899, 0.072, 0.996], [7.965, 1.525, 2.926], [2.015, 2.86, 2.989], [1.983, 4.31, 1.006], [7.908, 0.072, 5.033], [7.941, 1.562, 7.124], [2.019, 2.871, 7.061], [1.998, 4.257, 5.024], [7.963, 5.675, 0.996], [7.951, 6.987, 2.985], [2.003, 8.245, 2.979], [2.018, 9.877, 0.98], [7.965, 5.676, 5.036], [7.952, 7.034, 7.069], [1.974, 8.267, 7.064], [2.072, 9.758, 5.044], [4.092, 0.062, 0.994], [4.035, 1.427, 2.985], [5.984, 2.904, 2.992], [6.005, 4.28, 0.977], [4.086, 0.049, 5.037], [4.06, 1.461, 7.067], [5.982, 2.907, 7.058], [5.992, 4.23, 5.053], [4.018, 5.658, 1.024], [4.025, 6.987, 3.001], [5.975, 8.412, 2.992], [5.969, 9.876, 0.98], [4.017, 5.657, 5.012], [4.022, 7.035, 7.056], [5.998, 8.438, 7.057], [5.923, 9.765, 5.05], [7.899, 0.072, 9.036], [7.965, 1.525, 10.966], [2.015, 2.86, 11.029], [1.983, 4.31, 9.046], [7.908, 0.072, 13.074], [7.941, 1.562, 15.164], [2.019, 2.871, 15.101], [1.998, 4.257, 13.065], [7.963, 5.675, 9.037], [7.951, 6.987, 11.025], [2.003, 8.245, 11.02], [2.018, 9.877, 9.02], [7.965, 5.676, 13.076], [7.952, 7.034, 15.109], [1.974, 8.267, 15.105], [2.072, 9.758, 13.084], [4.092, 0.062, 9.034], [4.035, 1.427, 11.025], [5.984, 2.904, 11.032], [6.005, 4.28, 9.017], [4.086, 0.049, 13.077], [4.06, 1.461, 15.107], [5.982, 2.907, 15.099], [5.992, 4.23, 13.093], [4.018, 5.658, 9.065], [4.025, 6.987, 11.041], [5.975, 8.412, 11.033], [5.969, 9.876, 9.021], [4.017, 5.657, 13.052], [4.022, 7.035, 15.097], [5.998, 8.438, 15.098], [5.923, 9.765, 13.09], [7.99, 0.0, 17.08], [7.99, 1.412, 19.077], [1.998, 2.825, 19.077], [1.998, 4.238, 17.08], [7.99, 0.0, 21.075], [7.99, 1.412, 23.072], [1.998, 2.825, 23.072], [1.998, 4.238, 21.075], [7.99, 0.0, 25.07], [7.99, 1.412, 27.067], [1.998, 2.825, 27.067], [1.998, 4.238, 25.07], [7.99, 0.0, 29.065], [7.99, 1.412, 31.063], [1.998, 2.825, 31.063], [1.998, 4.238, 29.065], [7.99, 5.65, 17.08], [7.99, 7.062, 19.077], [1.998, 8.475, 19.077], [1.998, 9.888, 17.08], [7.99, 5.65, 21.075], [7.99, 7.062, 23.072], [1.998, 8.475, 23.072], [1.998, 9.888, 21.075], [7.99, 5.65, 25.07], [7.99, 7.062, 27.067], [1.998, 8.475, 27.067], [1.998, 9.888, 25.07], [7.99, 5.65, 29.065], [7.99, 7.062, 31.063], [1.998, 8.475, 31.063], [1.998, 9.888, 29.065], [3.995, 0.0, 17.08], [3.995, 1.412, 19.077], [5.993, 2.825, 19.077], [5.993, 4.238, 17.08], [3.995, 0.0, 21.075], [3.995, 1.412, 23.072], [5.993, 2.825, 23.072], [5.993, 4.238, 21.075], [3.995, 0.0, 25.07], [3.995, 1.412, 27.067], [5.993, 2.825, 27.067], [5.993, 4.238, 25.07], [3.995, 0.0, 29.065], [3.995, 1.412, 31.063], [5.993, 2.825, 31.063], [5.993, 4.238, 29.065], [3.995, 5.65, 17.08], [3.995, 7.062, 19.077], [5.993, 8.475, 19.077], [5.993, 9.888, 17.08], [3.995, 5.65, 21.075], [3.995, 7.062, 23.072], [5.993, 8.475, 23.072], [5.993, 9.888, 21.075], [3.995, 5.65, 25.07], [3.995, 7.062, 27.067], [5.993, 8.475, 27.067], [5.993, 9.888, 25.07], [3.995, 5.65, 29.065], [3.995, 7.062, 31.063], [5.993, 8.475, 31.063], [5.993, 9.888, 29.065]]}, "superlattice_after_relaxing": {"cell_A": [[7.99, 0.0, 0.0], [0.0, 11.3, 0.0], [0.0, 0.0, 32.061]], "symbols": ["Ge", "Ge", "Ge", "Ge", "Sn", "Ge", "Ge", "Ge", "Si", "Si", "Ge", "Sn", "Ge", "Si", "Si", "Sn", "Si", "Ge", "Ge", "Ge", "Ge", "Ge", "Si", "Ge", "Ge", "Si", "Ge", "Ge", "Ge", "Ge", "Si", "Ge", "Ge", "Ge", "Ge", "Ge", "Sn", "Ge", "Ge", "Ge", "Si", "Si", "Ge", "Sn", "Ge", "Si", "Si", "Sn", "Si", "Ge", "Ge", "Ge", "Ge", "Ge", "Si", "Ge", "Ge", "Si", "Ge", "Ge", "Ge", "Ge", "Si", "Ge", "Ge", "Ge", "Ge", "Ge", "Ge", "Ge", "Ge", "Ge", "Ge", "Ge", "Ge", "Ge", "Ge", "Ge", "Ge", "Ge", "Ge", "Ge", "Ge", "Ge", "Ge", "Ge", "Ge", "Ge", "Ge", "Ge", "Ge", "Ge", "Ge", "Ge", "Ge", "Ge", "Ge", "Ge", "Ge", "Ge", "Ge", "Ge", "Ge", "Ge", "Ge", "Ge", "Ge", "Ge", "Ge", "Ge", "Ge", "Ge", "Ge", "Ge", "Ge", "Ge", "Ge", "Ge", "Ge", "Ge", "Ge", "Ge", "Ge", "Ge", "Ge", "Ge", "Ge", "Ge"], "positions_A": [[7.903, 0.075, 0.986], [7.961, 1.554, 2.904], [2.02, 2.871, 3.014], [1.981, 4.289, 1.016], [7.905, 0.083, 5.009], [7.942, 1.56, 7.118], [2.02, 2.874, 7.066], [1.997, 4.269, 5.042], [7.981, 5.664, 1.052], [7.952, 6.988, 3.016], [2.007, 8.235, 2.971], [2.026, 9.895, 0.991], [7.968, 5.689, 5.064], [7.956, 7.051, 7.083], [1.974, 8.29, 7.078], [2.072, 9.765, 5.036], [4.088, 0.08, 1.047], [4.039, 1.447, 3.02], [5.978, 2.933, 3.008], [6.012, 4.29, 0.978], [4.09, 0.053, 5.053], [4.062, 1.468, 7.074], [5.985, 2.911, 7.071], [5.996, 4.246, 5.075], [4.005, 5.671, 0.996], [4.027, 6.976, 2.998], [5.973, 8.408, 3.015], [5.964, 9.907, 1.044], [4.017, 5.665, 5.022], [4.02, 7.051, 7.063], [6.001, 8.447, 7.07], [5.925, 9.767, 5.064], [7.898, 0.079, 9.042], [7.961, 1.532, 10.976], [2.015, 2.866, 11.024], [1.982, 4.316, 9.045], [7.904, 0.074, 13.086], [7.954, 1.541, 15.198], [2.02, 2.862, 15.068], [1.995, 4.264, 13.051], [7.968, 5.685, 9.035], [7.952, 6.994, 11.015], [2.003, 8.253, 11.062], [2.021, 9.887, 9.052], [7.977, 5.693, 13.059], [7.972, 7.072, 15.064], [1.98, 8.341, 15.225], [2.074, 9.764, 13.141], [4.096, 0.071, 9.034], [4.039, 1.441, 11.012], [5.986, 2.924, 11.048], [6.01, 4.291, 9.025], [4.088, 0.048, 13.041], [4.042, 1.449, 15.056], [5.977, 2.879, 15.112], [5.997, 4.243, 13.122], [4.016, 5.666, 9.067], [4.025, 6.992, 11.047], [5.976, 8.415, 11.026], [5.969, 9.884, 9.024], [4.009, 5.67, 13.063], [4.007, 7.044, 15.116], [5.998, 8.423, 15.073], [5.92, 9.763, 13.078], [7.984, -0.008, 17.086], [7.991, 1.383, 19.091], [1.99, 2.812, 19.049], [1.999, 4.262, 17.069], [7.991, -0.008, 21.092], [7.988, 1.412, 23.075], [1.997, 2.822, 23.067], [1.998, 4.222, 21.056], [7.991, -0.009, 25.061], [7.994, 1.404, 27.053], [1.998, 2.821, 27.073], [1.999, 4.233, 25.071], [7.992, 0.002, 29.05], [7.978, 1.43, 31.032], [1.998, 2.832, 31.098], [2.002, 4.23, 29.081], [7.969, 5.661, 17.022], [7.988, 7.057, 19.046], [1.99, 8.483, 19.087], [1.989, 9.859, 17.07], [7.987, 5.636, 21.047], [7.987, 7.044, 23.058], [1.997, 8.455, 23.058], [1.994, 9.88, 21.081], [7.987, 5.643, 25.074], [7.992, 7.057, 27.082], [1.998, 8.473, 27.03], [1.996, 9.876, 25.039], [7.981, 5.637, 29.089], [7.974, 7.031, 31.115], [1.99, 8.413, 30.942], [1.994, 9.883, 29.013], [3.997, -0.024, 17.027], [3.989, 1.388, 19.041], [5.995, 2.795, 19.059], [5.983, 4.229, 17.078], [3.99, -0.005, 21.062], [3.995, 1.407, 23.066], [5.99, 2.823, 23.06], [5.988, 4.221, 21.052], [3.993, -0.011, 25.068], [3.992, 1.397, 27.079], [5.991, 2.806, 27.052], [5.99, 4.228, 25.062], [3.994, 0.001, 29.1], [4.014, 1.422, 31.117], [5.997, 2.852, 31.051], [5.99, 4.226, 29.038], [4.008, 5.642, 17.108], [3.993, 7.076, 19.081], [5.996, 8.48, 19.053], [5.997, 9.854, 17.016], [3.994, 5.641, 21.062], [3.996, 7.046, 23.065], [5.991, 8.463, 23.058], [5.992, 9.885, 21.061], [3.997, 5.644, 25.069], [3.994, 7.059, 27.064], [5.992, 8.472, 27.072], [5.993, 9.876, 25.063], [4.005, 5.64, 29.058], [4.01, 7.062, 31.045], [5.996, 8.493, 31.088], [5.997, 9.889, 29.074]]}, "run_times": ["r²SCAN+rVV10 relaxation of a strained layer in VASP, 2 runs (4 to 32 atoms): 65 to 2,639 s each on 16 vCPUs (AMD EPYC, Intel Xeon).", "r²SCAN and HSE06 levels of a strained layer in VASP, 2 runs (4 to 32 atoms): 246 to 3,252 s each on 16 vCPUs (Intel Xeon).", "r²SCAN levels of a strained layer, without and with spin–orbit coupling, in VASP, 2 runs (4 to 32 atoms): 62 to 648 s each on 16 vCPUs (AMD EPYC, Intel Xeon).", "r²SCAN relaxation of the superlattice in VASP (128 atoms): 2,723 s on 60 vCPUs (AMD EPYC)."]}